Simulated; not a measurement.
{"material": "amorphous La₀.₈Sr₀.₂O₁.₄ on GaN", "family": "amorphous insulators on GaN and silicon carbide", "design": {"channel": "GaN", "host": "La", "guest": "Sr", "share": 0.2, "nitrogen": 0}, "what": "one periodic stack of amorphous La₀.₈Sr₀.₂O₁.₄ and GaN(0001), with two interfaces", "formula": "Ga120La32Sr8H18N120O65", "method": "Quenched from the melt with the learned potential PET-MAD, and partly relaxed in r²SCAN with the channel's inner planes held. The barriers use this stack's line-up, HSE06 edges for the channel, and dielectric-dependent PBE0 edges for the vibrating glass. The channel is two mirrored halves, whose backs are capped with hydrogen and face each other across a gap.", "check_against_measurements": {"summary": "Barriers for holes were compared with 18 photoemission values from three groups, mostly of simple oxides on GaN. A change of insulator within one group's values was 0.63 eV off, against 1.03 eV for predicting no change, but among the metal oxides alone it was hardly better than predicting no change. Barriers for electrons failed the same check (1.6 eV off, no better than no change), and oxynitrides, the interface's own dipole and the other properties are unchecked.", "properties": {"barrier for holes": {"bar": "missed, with an error in a change of 0.63 eV, where 0.5 was allowed and predicting no change gives 1.03", "least_change_taken_as_resolved": "0.65 eV"}}, "failed": {"barrier for electrons": "an error in a change of 1.63 eV, against a bar of 0.50 and 1.60 for predicting no change"}}, "known_limit": "Against 12 measured cases on GaN and SiC, ten of this method's conduction edges were within about 0.8 eV, as often high as low. MgO's was about 3 eV too low, and that of an oxide of Al and Ti 1.5 eV too high. So a change in the barrier for electrons between insulators was no better than predicting none.", "caveats": ["By our own rule, a cell is partly crystallised if its cations' strongest Bragg peak is over half a perfect crystal's. Glassy ones have 0.15 to 0.4 of it, and some lie between.", "The hybrid's gaps of these glasses can miss those of real films by about 2 eV either way. Silica's is 9.9 eV against a measured 8.9 (Afanas'ev and Stesmans, 2000), and MgO's barriers on GaN are 2.3 eV for holes and 0.1 for electrons, against a measured 1.2 and 2.8 (Supardan and colleagues, 2019)."], "against_photoemission": "This very pair wasn't compared. In the check's La₂O₃ on GaN, the barrier for holes is 0.97 eV below one group's measured value. This design may miss by another amount.", "quench_ps": 13.8, "partly_crystallised": false, "strongest_bragg_peak_of_the_cations": 0.347, "barriers_ev": {"electrons": 1.666, "holes": 0.111}, "r2scan_gap_at_one_k_point_ev": 1.471, "largest_force_left_ev_angstrom": 0.867, "structure_from_learned_potential": {"lattice_angstrom": [[9.567, 5.524, 0.0], [-9.567, 5.524, 0.0], [0.0, 0.0, 49.51]], "sites_fractional": [["Ga", 0.9981, 0.4996, 0.5593], ["Ga", 0.1642, 0.8336, 0.5586], ["Ga", 0.0111, 0.0011, 0.5668], ["Ga", 0.164, 0.3323, 0.5696], ["Ga", 0.3347, 0.668, 0.5681], ["Ga", 0.3348, 0.1695, 0.5569], ["Ga", 0.4904, 0.4968, 0.5683], ["Ga", 0.6743, 0.8381, 0.5685], ["Ga", 0.5017, 0.0031, 0.5681], ["Ga", 0.6675, 0.3387, 0.566], ["Ga", 0.8346, 0.6675, 0.5683], ["Ga", 0.8277, 0.1705, 0.5664], ["N", 0.1673, 0.6678, 0.5533], ["N", 0.333, 0.9995, 0.5529], ["N", 0.1683, 0.1711, 0.5527], ["N", 0.3262, 0.4988, 0.5543], ["N", 0.5032, 0.8358, 0.555], ["N", 0.5003, 0.3372, 0.5524], ["N", 0.6643, 0.6645, 0.5556], ["N", 0.8423, 0.0062, 0.5549], ["N", 0.6623, 0.1692, 0.553], ["N", 0.8347, 0.5042, 0.5526], ["N", 0.9979, 0.8324, 0.5524], ["N", 0.0002, 0.3337, 0.5537], ["Ga", 0.1686, 0.666, 0.5125], ["Ga", 0.3357, 0.9998, 0.5121], ["Ga", 0.1641, 0.1675, 0.5131], ["Ga", 0.3325, 0.4993, 0.5149], ["Ga", 0.5013, 0.8336, 0.5151], ["Ga", 0.5028, 0.3371, 0.5129], ["Ga", 0.6658, 0.6666, 0.5154], ["Ga", 0.8336, 0.0002, 0.5149], ["Ga", 0.6662, 0.1669, 0.5141], ["Ga", 0.8319, 0.5009, 0.5131], ["Ga", 0.997, 0.8329, 0.5129], ["Ga", 0.0002, 0.3311, 0.5136], ["N", 0.0, 0.5, 0.5013], ["N", 0.1667, 0.8333, 0.5013], ["N", 0.0, 0.0, 0.5013], ["N", 0.1667, 0.3333, 0.5013], ["N", 0.3333, 0.6667, 0.5013], ["N", 0.3333, 0.1667, 0.5013], ["N", 0.5, 0.5, 0.5013], ["N", 0.6667, 0.8333, 0.5013], ["N", 0.5, 0.0, 0.5013], ["N", 0.6667, 0.3333, 0.5013], ["N", 0.8333, 0.6667, 0.5013], ["N", 0.8333, 0.1667, 0.5013], ["Ga", 0.0, 0.5, 0.4618], ["Ga", 0.1667, 0.8333, 0.4618], ["Ga", 0.0, 0.0, 0.4618], ["Ga", 0.1667, 0.3333, 0.4618], ["Ga", 0.3333, 0.6667, 0.4618], ["Ga", 0.3333, 0.1667, 0.4618], ["Ga", 0.5, 0.5, 0.4618], ["Ga", 0.6667, 0.8333, 0.4618], ["Ga", 0.5, 0.0, 0.4618], ["Ga", 0.6667, 0.3333, 0.4618], ["Ga", 0.8333, 0.6667, 0.4618], ["Ga", 0.8333, 0.1667, 0.4618], ["N", 0.1667, 0.6667, 0.4489], ["N", 0.3333, 1.0, 0.4489], ["N", 0.1667, 0.1667, 0.4489], ["N", 0.3333, 0.5, 0.4489], ["N", 0.5, 0.8333, 0.4489], ["N", 0.5, 0.3333, 0.4489], ["N", 0.6667, 0.6667, 0.4489], ["N", 0.8333, 1.0, 0.4489], ["N", 0.6667, 0.1667, 0.4489], ["N", 0.8333, 0.5, 0.4489], ["N", 0.0, 0.8333, 0.4489], ["N", 1.0, 0.3333, 0.4489], ["Ga", 0.1667, 0.6667, 0.4093], ["Ga", 0.3333, 1.0, 0.4093], ["Ga", 0.1667, 0.1667, 0.4093], ["Ga", 0.3333, 0.5, 0.4093], ["Ga", 0.5, 0.8333, 0.4093], ["Ga", 0.5, 0.3333, 0.4093], ["Ga", 0.6667, 0.6667, 0.4093], ["Ga", 0.8333, 1.0, 0.4093], ["Ga", 0.6667, 0.1667, 0.4093], ["Ga", 0.8333, 0.5, 0.4093], ["Ga", 0.0, 0.8333, 0.4093], ["Ga", 1.0, 0.3333, 0.4093], ["N", 0.0, 0.5, 0.3964], ["N", 0.1667, 0.8333, 0.3964], ["N", 0.0, 0.0, 0.3964], ["N", 0.1667, 0.3333, 0.3964], ["N", 0.3333, 0.6667, 0.3964], ["N", 0.3333, 0.1667, 0.3964], ["N", 0.5, 0.5, 0.3964], ["N", 0.6667, 0.8333, 0.3964], ["N", 0.5, 0.0, 0.3964], ["N", 0.6667, 0.3333, 0.3964], ["N", 0.8333, 0.6667, 0.3964], ["N", 0.8333, 0.1667, 0.3964], ["Ga", 0.0, 0.5, 0.3569], ["Ga", 0.1667, 0.8333, 0.3569], ["Ga", 0.0, 0.0, 0.3569], ["Ga", 0.1667, 0.3333, 0.3569], ["Ga", 0.3333, 0.6667, 0.3569], ["Ga", 0.3333, 0.1667, 0.3569], ["Ga", 0.5, 0.5, 0.3569], ["Ga", 0.6667, 0.8333, 0.3569], ["Ga", 0.5, 0.0, 0.3569], ["Ga", 0.6667, 0.3333, 0.3569], ["Ga", 0.8333, 0.6667, 0.3569], ["Ga", 0.8333, 0.1667, 0.3569], ["N", 0.1667, 0.6667, 0.3439], ["N", 0.3333, 1.0, 0.3439], ["N", 0.1667, 0.1667, 0.3439], ["N", 0.3333, 0.5, 0.3439], ["N", 0.5, 0.8333, 0.3439], ["N", 0.5, 0.3333, 0.3439], ["N", 0.6667, 0.6667, 0.3439], ["N", 0.8333, 1.0, 0.3439], ["N", 0.6667, 0.1667, 0.3439], ["N", 0.8333, 0.5, 0.3439], ["N", 0.0, 0.8333, 0.3439], ["N", 1.0, 0.3333, 0.3439], ["H", 0.3333, 1.0, 0.3233], ["H", 0.1667, 0.1667, 0.3233], ["H", 0.3333, 0.5, 0.3233], ["H", 0.5, 0.8333, 0.3233], ["H", 0.6667, 0.6667, 0.3233], ["H", 0.6667, 0.1667, 0.3233], ["H", 0.8333, 0.5, 0.3233], ["H", 0.0, 0.8333, 0.3233], ["H", 1.0, 0.3333, 0.3233], ["Ga", 0.007, 0.5046, 0.0002], ["Ga", 0.1689, 0.8551, 0.0028], ["Ga", 0.0177, 0.9994, 0.0007], ["Ga", 0.1749, 0.3311, 0.0003], ["Ga", 0.3362, 0.6688, 0.0075], ["Ga", 0.316, 0.1498, 0.0043], ["Ga", 0.5058, 0.4999, 0.9995], ["Ga", 0.6725, 0.8367, 0.9965], ["Ga", 0.4902, 0.9892, 0.0008], ["Ga", 0.6526, 0.3151, 0.9995], ["Ga", 0.8372, 0.6662, 0.9963], ["Ga", 0.8457, 0.1758, 0.9977], ["N", 0.1719, 0.6799, 0.0125], ["N", 0.3399, 0.001, 0.0168], ["N", 0.1637, 0.1683, 0.0164], ["N", 0.3384, 0.5022, 0.0128], ["N", 0.5065, 0.8324, 0.0136], ["N", 0.49, 0.3249, 0.0125], ["N", 0.6714, 0.6692, 0.0111], ["N", 0.8439, 0.0031, 0.0094], ["N", 0.6669, 0.1556, 0.0119], ["N", 0.8278, 0.4903, 0.0106], ["N", 0.9933, 0.826, 0.0146], ["N", 0.01, 0.339, 0.0127], ["Ga", 0.1654, 0.6681, 0.0533], ["Ga", 0.3347, 0.0, 0.0549], ["Ga", 0.1655, 0.1666, 0.0545], ["Ga", 0.334, 0.498, 0.0532], ["Ga", 0.5035, 0.8355, 0.0533], ["Ga", 0.4993, 0.3326, 0.0525], ["Ga", 0.6685, 0.6681, 0.0512], ["Ga", 0.8349, 0.0007, 0.0509], ["Ga", 0.6674, 0.1655, 0.0519], ["Ga", 0.832, 0.4992, 0.0512], ["Ga", 0.9977, 0.8319, 0.0533], ["Ga", 0.0008, 0.3332, 0.0522], ["N", 0.0, 0.5, 0.0654], ["N", 0.1667, 0.8333, 0.0654], ["N", 0.0, 0.0, 0.0654], ["N", 0.1667, 0.3333, 0.0654], ["N", 0.3333, 0.6667, 0.0654], ["N", 0.3333, 0.1667, 0.0654], ["N", 0.5, 0.5, 0.0654], ["N", 0.6667, 0.8333, 0.0654], ["N", 0.5, 0.0, 0.0654], ["N", 0.6667, 0.3333, 0.0654], ["N", 0.8333, 0.6667, 0.0654], ["N", 0.8333, 0.1667, 0.0654], ["Ga", 0.0, 0.5, 0.1049], ["Ga", 0.1667, 0.8333, 0.1049], ["Ga", 0.0, 0.0, 0.1049], ["Ga", 0.1667, 0.3333, 0.1049], ["Ga", 0.3333, 0.6667, 0.1049], ["Ga", 0.3333, 0.1667, 0.1049], ["Ga", 0.5, 0.5, 0.1049], ["Ga", 0.6667, 0.8333, 0.1049], ["Ga", 0.5, 0.0, 0.1049], ["Ga", 0.6667, 0.3333, 0.1049], ["Ga", 0.8333, 0.6667, 0.1049], ["Ga", 0.8333, 0.1667, 0.1049], ["N", 0.1667, 0.6667, 0.1178], ["N", 0.3333, 1.0, 0.1178], ["N", 0.1667, 0.1667, 0.1178], ["N", 0.3333, 0.5, 0.1178], ["N", 0.5, 0.8333, 0.1178], ["N", 0.5, 0.3333, 0.1178], ["N", 0.6667, 0.6667, 0.1178], ["N", 0.8333, 1.0, 0.1178], ["N", 0.6667, 0.1667, 0.1178], ["N", 0.8333, 0.5, 0.1178], ["N", 0.0, 0.8333, 0.1178], ["N", 1.0, 0.3333, 0.1178], ["Ga", 0.1667, 0.6667, 0.1574], ["Ga", 0.3333, 1.0, 0.1574], ["Ga", 0.1667, 0.1667, 0.1574], ["Ga", 0.3333, 0.5, 0.1574], ["Ga", 0.5, 0.8333, 0.1574], ["Ga", 0.5, 0.3333, 0.1574], ["Ga", 0.6667, 0.6667, 0.1574], ["Ga", 0.8333, 1.0, 0.1574], ["Ga", 0.6667, 0.1667, 0.1574], ["Ga", 0.8333, 0.5, 0.1574], ["Ga", 0.0, 0.8333, 0.1574], ["Ga", 1.0, 0.3333, 0.1574], ["N", 0.0, 0.5, 0.1703], ["N", 0.1667, 0.8333, 0.1703], ["N", 0.0, 0.0, 0.1703], ["N", 0.1667, 0.3333, 0.1703], ["N", 0.3333, 0.6667, 0.1703], ["N", 0.3333, 0.1667, 0.1703], ["N", 0.5, 0.5, 0.1703], ["N", 0.6667, 0.8333, 0.1703], ["N", 0.5, 0.0, 0.1703], ["N", 0.6667, 0.3333, 0.1703], ["N", 0.8333, 0.6667, 0.1703], ["N", 0.8333, 0.1667, 0.1703], ["Ga", 0.0, 0.5, 0.2098], ["Ga", 0.1667, 0.8333, 0.2098], ["Ga", 0.0, 0.0, 0.2098], ["Ga", 0.1667, 0.3333, 0.2098], ["Ga", 0.3333, 0.6667, 0.2098], ["Ga", 0.3333, 0.1667, 0.2098], ["Ga", 0.5, 0.5, 0.2098], ["Ga", 0.6667, 0.8333, 0.2098], ["Ga", 0.5, 0.0, 0.2098], ["Ga", 0.6667, 0.3333, 0.2098], ["Ga", 0.8333, 0.6667, 0.2098], ["Ga", 0.8333, 0.1667, 0.2098], ["N", 0.1667, 0.6667, 0.2228], ["N", 0.3333, 1.0, 0.2228], ["N", 0.1667, 0.1667, 0.2228], ["N", 0.3333, 0.5, 0.2228], ["N", 0.5, 0.8333, 0.2228], ["N", 0.5, 0.3333, 0.2228], ["N", 0.6667, 0.6667, 0.2228], ["N", 0.8333, 1.0, 0.2228], ["N", 0.6667, 0.1667, 0.2228], ["N", 0.8333, 0.5, 0.2228], ["N", 0.0, 0.8333, 0.2228], ["N", 1.0, 0.3333, 0.2228], ["H", 0.3333, 1.0, 0.2434], ["H", 0.1667, 0.1667, 0.2434], ["H", 0.3333, 0.5, 0.2434], ["H", 0.5, 0.8333, 0.2434], ["H", 0.6667, 0.6667, 0.2434], ["H", 0.6667, 0.1667, 0.2434], ["H", 0.8333, 0.5, 0.2434], ["H", 0.0, 0.8333, 0.2434], ["H", 1.0, 0.3333, 0.2434], ["O", 0.7815, 0.9824, 0.7946], ["La", 0.7102, 0.1058, 0.6965], ["La", 0.9545, 0.6817, 0.8885], ["O", 0.6457, 0.8511, 0.9599], ["La", 0.798, 0.7738, 0.6937], ["La", 0.9718, 0.5038, 0.6847], ["O", 0.859, 0.2166, 0.9608], ["La", 0.7874, 0.7714, 0.8116], ["O", 0.178, 0.0061, 0.9774], ["O", 0.8316, 0.0956, 0.8488], ["O", 0.0889, 0.3912, 0.8463], ["La", 0.484, 0.0984, 0.7542], ["O", 0.8119, 0.5758, 0.7957], ["O", 0.9077, 0.317, 0.7943], ["O", 0.4214, 0.9385, 0.9653], ["O", 0.0616, 0.0042, 0.6025], ["O", 0.2659, 0.5357, 0.7384], ["O", 0.4318, 0.4215, 0.8435], ["O", 0.1312, 0.2905, 0.6055], ["O", 0.2268, 0.0257, 0.664], ["La", 0.3243, 0.9281, 0.6918], ["O", 0.6038, 0.2663, 0.9635], ["O", 0.8143, 0.4706, 0.8636], ["Sr", 0.2629, 0.738, 0.7602], ["O", 0.2834, 0.1046, 0.852], ["O", 0.5474, 0.5278, 0.7174], ["O", 0.5394, 0.3339, 0.6495], ["Sr", 0.3318, 0.6321, 0.8394], ["O", 0.1229, 0.2435, 0.7705], ["La", 0.5333, 0.6469, 0.9318], ["O", 0.5171, 0.1547, 0.7073], ["O", 0.2147, 0.306, 0.9653], ["La", 0.3502, 0.4021, 0.7545], ["O", 0.8738, 0.6371, 0.6675], ["O", 0.714, 0.6616, 0.897], ["O", 0.3153, 0.0704, 0.7898], ["O", 0.274, 0.2199, 0.7249], ["O", 0.4917, 0.9183, 0.7806], ["La", 0.9856, 0.1733, 0.812], ["La", 0.4592, 0.3213, 0.6917], ["La", 0.6578, 0.5575, 0.6296], ["O", 0.2503, 0.9314, 0.7375], ["O", 0.2626, 0.3104, 0.6657], ["Sr", 0.8207, 0.4581, 0.946], ["O", 0.162, 0.6738, 0.8064], ["O", 0.3147, 0.6274, 0.9314], ["O", 0.5207, 0.4908, 0.9624], ["O", 0.5363, 0.9926, 0.6621], ["O", 0.6065, 0.7846, 0.8389], ["O", 0.7015, 0.8659, 0.6053], ["La", 0.9173, 0.0765, 0.6225], ["O", 0.0159, 0.9481, 0.8011], ["O", 0.9155, 0.953, 0.6609], ["La", 0.1024, 0.3838, 0.9368], ["O", 0.864, 0.6826, 0.6041], ["Sr", 0.7428, 0.899, 0.8793], ["La", 0.6376, 0.0602, 0.9434], ["O", 0.6063, 0.9871, 0.9001], ["La", 0.6574, 0.8956, 0.7546], ["La", 0.1193, 0.0198, 0.7585], ["O", 0.0529, 0.5327, 0.9643], ["La", 0.1839, 0.8952, 0.8243], ["La", 0.6475, 0.212, 0.6314], ["La", 0.2162, 0.7549, 0.9422], ["La", 0.6051, 0.9885, 0.8238], ["O", 0.5306, 0.3363, 0.7688], ["O", 0.7265, 0.1371, 0.7433], ["La", 0.4241, 0.6663, 0.7002], ["O", 0.2283, 0.6628, 0.6748], ["O", 0.6683, 0.3784, 0.601], ["La", 0.9655, 0.3271, 0.7488], ["O", 0.3748, 0.8685, 0.8456], ["O", 0.0203, 0.2334, 0.9009], ["Sr", 0.2189, 0.2773, 0.8721], ["O", 0.4421, 0.8504, 0.7236], ["O", 0.197, 0.8449, 0.9027], ["O", 0.5277, 0.2394, 0.9071], ["O", 0.9691, 0.2494, 0.7052], ["La", 0.5039, 0.8315, 0.6297], ["O", 0.8101, 0.1825, 0.6027], ["La", 0.0885, 0.1339, 0.6918], ["La", 0.4181, 0.0261, 0.8804], ["Sr", 0.2705, 0.4885, 0.636], ["La", 0.4561, 0.257, 0.8181], ["La", 0.5873, 0.4357, 0.8781], ["O", 0.5228, 0.6542, 0.6562], ["La", 0.9427, 0.5105, 0.8201], ["O", 0.4518, 0.4658, 0.6043], ["O", 0.6758, 0.8739, 0.7052], ["O", 0.5777, 0.1804, 0.8421], ["Sr", 0.3049, 0.2063, 0.6264], ["O", 0.9813, 0.4978, 0.9087], ["O", 0.6759, 0.6995, 0.7687], ["La", 0.4029, 0.2676, 0.9434], ["O", 0.8769, 0.6798, 0.9606], ["O", 0.9721, 0.7509, 0.8453], ["O", 0.4823, 0.0126, 0.6041], ["O", 0.9649, 0.929, 0.7217], ["La", 0.8923, 0.2997, 0.8755], ["O", 0.313, 0.6718, 0.6041], ["O", 0.8222, 0.2976, 0.6638], ["La", 0.728, 0.5301, 0.7539], ["O", 0.4001, 0.4087, 0.9084], ["O", 0.9086, 0.4947, 0.7293], ["Sr", 0.0366, 0.8308, 0.6373]]}, "structure_after_r2scan": {"lattice_angstrom": [[9.567, 5.524, 0.0], [-9.567, 5.524, 0.0], [0.0, 0.0, 49.51]], "sites_fractional": [["Ga", 0.9969, 0.4995, 0.5603], ["Ga", 0.1629, 0.8336, 0.5601], ["Ga", 0.0076, 0.0009, 0.5679], ["Ga", 0.1633, 0.3328, 0.57], ["Ga", 0.3331, 0.6668, 0.5684], ["Ga", 0.3341, 0.1696, 0.5583], ["Ga", 0.4892, 0.4959, 0.5687], ["Ga", 0.6735, 0.8381, 0.5689], ["Ga", 0.5005, 0.0022, 0.5682], ["Ga", 0.6661, 0.3372, 0.5668], ["Ga", 0.8318, 0.6662, 0.5689], ["Ga", 0.8255, 0.1692, 0.5667], ["N", 0.1659, 0.668, 0.5533], ["N", 0.3314, 0.9992, 0.5528], ["N", 0.1671, 0.1702, 0.5531], ["N", 0.3252, 0.4984, 0.5541], ["N", 0.5019, 0.8349, 0.5549], ["N", 0.4995, 0.3366, 0.5525], ["N", 0.6629, 0.6645, 0.5554], ["N", 0.8405, 0.0058, 0.5547], ["N", 0.6607, 0.1686, 0.5528], ["N", 0.8334, 0.5033, 0.5528], ["N", 0.9967, 0.8325, 0.5529], ["N", 0.9985, 0.3335, 0.5538], ["Ga", 0.1683, 0.6662, 0.5131], ["Ga", 0.3353, 0.9998, 0.5128], ["Ga", 0.1641, 0.1675, 0.5138], ["Ga", 0.3322, 0.4993, 0.5152], ["Ga", 0.5013, 0.8334, 0.5155], ["Ga", 0.5025, 0.3367, 0.5134], ["Ga", 0.6655, 0.6666, 0.5158], ["Ga", 0.8336, 0.0002, 0.5153], ["Ga", 0.6659, 0.1669, 0.5143], ["Ga", 0.8319, 0.5008, 0.5137], ["Ga", 0.997, 0.833, 0.5137], ["Ga", 0.0001, 0.3313, 0.5142], ["N", 0.0, 0.5, 0.5013], ["N", 0.1667, 0.8333, 0.5013], ["N", 0.0, 0.0, 0.5013], ["N", 0.1667, 0.3333, 0.5013], ["N", 0.3333, 0.6667, 0.5013], ["N", 0.3333, 0.1667, 0.5013], ["N", 0.5, 0.5, 0.5013], ["N", 0.6667, 0.8333, 0.5013], ["N", 0.5, 0.0, 0.5013], ["N", 0.6667, 0.3333, 0.5013], ["N", 0.8333, 0.6667, 0.5013], ["N", 0.8333, 0.1667, 0.5013], ["Ga", 0.0, 0.5, 0.4618], ["Ga", 0.1667, 0.8333, 0.4618], ["Ga", 0.0, 0.0, 0.4618], ["Ga", 0.1667, 0.3333, 0.4618], ["Ga", 0.3333, 0.6667, 0.4618], ["Ga", 0.3333, 0.1667, 0.4618], ["Ga", 0.5, 0.5, 0.4618], ["Ga", 0.6667, 0.8333, 0.4618], ["Ga", 0.5, 0.0, 0.4618], ["Ga", 0.6667, 0.3333, 0.4618], ["Ga", 0.8333, 0.6667, 0.4618], ["Ga", 0.8333, 0.1667, 0.4618], ["N", 0.1667, 0.6667, 0.4489], ["N", 0.3333, 1.0, 0.4489], ["N", 0.1667, 0.1667, 0.4489], ["N", 0.3333, 0.5, 0.4489], ["N", 0.5, 0.8333, 0.4489], ["N", 0.5, 0.3333, 0.4489], ["N", 0.6667, 0.6667, 0.4489], ["N", 0.8333, 1.0, 0.4489], ["N", 0.6667, 0.1667, 0.4489], ["N", 0.8333, 0.5, 0.4489], ["N", 0.0, 0.8333, 0.4489], ["N", 1.0, 0.3333, 0.4489], ["Ga", 0.1667, 0.6667, 0.4093], ["Ga", 0.3333, 1.0, 0.4093], ["Ga", 0.1667, 0.1667, 0.4093], ["Ga", 0.3333, 0.5, 0.4093], ["Ga", 0.5, 0.8333, 0.4093], ["Ga", 0.5, 0.3333, 0.4093], ["Ga", 0.6667, 0.6667, 0.4093], ["Ga", 0.8333, 1.0, 0.4093], ["Ga", 0.6667, 0.1667, 0.4093], ["Ga", 0.8333, 0.5, 0.4093], ["Ga", 0.0, 0.8333, 0.4093], ["Ga", 1.0, 0.3333, 0.4093], ["N", 0.0, 0.5, 0.3964], ["N", 0.1667, 0.8333, 0.3964], ["N", 0.0, 0.0, 0.3964], ["N", 0.1667, 0.3333, 0.3964], ["N", 0.3333, 0.6667, 0.3964], ["N", 0.3333, 0.1667, 0.3964], ["N", 0.5, 0.5, 0.3964], ["N", 0.6667, 0.8333, 0.3964], ["N", 0.5, 0.0, 0.3964], ["N", 0.6667, 0.3333, 0.3964], ["N", 0.8333, 0.6667, 0.3964], ["N", 0.8333, 0.1667, 0.3964], ["Ga", 0.0, 0.5, 0.3569], ["Ga", 0.1667, 0.8333, 0.3569], ["Ga", 0.0, 0.0, 0.3569], ["Ga", 0.1667, 0.3333, 0.3569], ["Ga", 0.3333, 0.6667, 0.3569], ["Ga", 0.3333, 0.1667, 0.3569], ["Ga", 0.5, 0.5, 0.3569], ["Ga", 0.6667, 0.8333, 0.3569], ["Ga", 0.5, 0.0, 0.3569], ["Ga", 0.6667, 0.3333, 0.3569], ["Ga", 0.8333, 0.6667, 0.3569], ["Ga", 0.8333, 0.1667, 0.3569], ["N", 0.1667, 0.6667, 0.3439], ["N", 0.3333, 1.0, 0.3439], ["N", 0.1667, 0.1667, 0.3439], ["N", 0.3333, 0.5, 0.3439], ["N", 0.5, 0.8333, 0.3439], ["N", 0.5, 0.3333, 0.3439], ["N", 0.6667, 0.6667, 0.3439], ["N", 0.8333, 1.0, 0.3439], ["N", 0.6667, 0.1667, 0.3439], ["N", 0.8333, 0.5, 0.3439], ["N", 0.0, 0.8333, 0.3439], ["N", 1.0, 0.3333, 0.3439], ["H", 0.3333, 1.0, 0.3233], ["H", 0.1667, 0.1667, 0.3233], ["H", 0.3333, 0.5, 0.3233], ["H", 0.5, 0.8333, 0.3233], ["H", 0.6667, 0.6667, 0.3233], ["H", 0.6667, 0.1667, 0.3233], ["H", 0.8333, 0.5, 0.3233], ["H", 0.0, 0.8333, 0.3233], ["H", 1.0, 0.3333, 0.3233], ["Ga", 0.0004, 0.5011, 0.0002], ["Ga", 0.1697, 0.8553, 0.0031], ["Ga", 0.0181, 0.9997, 0.0008], ["Ga", 0.1775, 0.3311, 0.001], ["Ga", 0.3348, 0.6659, 0.9979], ["Ga", 0.316, 0.1492, 0.0042], ["Ga", 0.5074, 0.5004, 0.9996], ["Ga", 0.6707, 0.8359, 0.9973], ["Ga", 0.4876, 0.9872, 0.0008], ["Ga", 0.655, 0.3162, 0.9995], ["Ga", 0.8439, 0.6706, 0.9976], ["Ga", 0.8437, 0.1708, 0.998], ["N", 0.1727, 0.6774, 0.0107], ["N", 0.3398, 0.0013, 0.0173], ["N", 0.1642, 0.1675, 0.0168], ["N", 0.3402, 0.5055, 0.0122], ["N", 0.4994, 0.826, 0.0126], ["N", 0.4907, 0.3245, 0.0125], ["N", 0.6741, 0.6698, 0.0114], ["N", 0.8434, 0.0007, 0.0103], ["N", 0.6659, 0.1543, 0.0121], ["N", 0.826, 0.4912, 0.0118], ["N", 0.9967, 0.8297, 0.0158], ["N", 0.0092, 0.3372, 0.0126], ["Ga", 0.1675, 0.6685, 0.0518], ["Ga", 0.3347, 0.0002, 0.0549], ["Ga", 0.1655, 0.1665, 0.0545], ["Ga", 0.3346, 0.5006, 0.0521], ["Ga", 0.5008, 0.8327, 0.0519], ["Ga", 0.4991, 0.3325, 0.0522], ["Ga", 0.6688, 0.6683, 0.0511], ["Ga", 0.835, 0.0002, 0.0509], ["Ga", 0.6669, 0.165, 0.0516], ["Ga", 0.8314, 0.4993, 0.0514], ["Ga", 0.9984, 0.8326, 0.0537], ["Ga", 0.0008, 0.333, 0.0519], ["N", 0.0, 0.5, 0.0654], ["N", 0.1667, 0.8333, 0.0654], ["N", 0.0, 0.0, 0.0654], ["N", 0.1667, 0.3333, 0.0654], ["N", 0.3333, 0.6667, 0.0654], ["N", 0.3333, 0.1667, 0.0654], ["N", 0.5, 0.5, 0.0654], ["N", 0.6667, 0.8333, 0.0654], ["N", 0.5, 0.0, 0.0654], ["N", 0.6667, 0.3333, 0.0654], ["N", 0.8333, 0.6667, 0.0654], ["N", 0.8333, 0.1667, 0.0654], ["Ga", 0.0, 0.5, 0.1049], ["Ga", 0.1667, 0.8333, 0.1049], ["Ga", 0.0, 0.0, 0.1049], ["Ga", 0.1667, 0.3333, 0.1049], ["Ga", 0.3333, 0.6667, 0.1049], ["Ga", 0.3333, 0.1667, 0.1049], ["Ga", 0.5, 0.5, 0.1049], ["Ga", 0.6667, 0.8333, 0.1049], ["Ga", 0.5, 0.0, 0.1049], ["Ga", 0.6667, 0.3333, 0.1049], ["Ga", 0.8333, 0.6667, 0.1049], ["Ga", 0.8333, 0.1667, 0.1049], ["N", 0.1667, 0.6667, 0.1178], ["N", 0.3333, 1.0, 0.1178], ["N", 0.1667, 0.1667, 0.1178], ["N", 0.3333, 0.5, 0.1178], ["N", 0.5, 0.8333, 0.1178], ["N", 0.5, 0.3333, 0.1178], ["N", 0.6667, 0.6667, 0.1178], ["N", 0.8333, 1.0, 0.1178], ["N", 0.6667, 0.1667, 0.1178], ["N", 0.8333, 0.5, 0.1178], ["N", 0.0, 0.8333, 0.1178], ["N", 1.0, 0.3333, 0.1178], ["Ga", 0.1667, 0.6667, 0.1574], ["Ga", 0.3333, 1.0, 0.1574], ["Ga", 0.1667, 0.1667, 0.1574], ["Ga", 0.3333, 0.5, 0.1574], ["Ga", 0.5, 0.8333, 0.1574], ["Ga", 0.5, 0.3333, 0.1574], ["Ga", 0.6667, 0.6667, 0.1574], ["Ga", 0.8333, 1.0, 0.1574], ["Ga", 0.6667, 0.1667, 0.1574], ["Ga", 0.8333, 0.5, 0.1574], ["Ga", 0.0, 0.8333, 0.1574], ["Ga", 1.0, 0.3333, 0.1574], ["N", 0.0, 0.5, 0.1703], ["N", 0.1667, 0.8333, 0.1703], ["N", 0.0, 0.0, 0.1703], ["N", 0.1667, 0.3333, 0.1703], ["N", 0.3333, 0.6667, 0.1703], ["N", 0.3333, 0.1667, 0.1703], ["N", 0.5, 0.5, 0.1703], ["N", 0.6667, 0.8333, 0.1703], ["N", 0.5, 0.0, 0.1703], ["N", 0.6667, 0.3333, 0.1703], ["N", 0.8333, 0.6667, 0.1703], ["N", 0.8333, 0.1667, 0.1703], ["Ga", 0.0, 0.5, 0.2098], ["Ga", 0.1667, 0.8333, 0.2098], ["Ga", 0.0, 0.0, 0.2098], ["Ga", 0.1667, 0.3333, 0.2098], ["Ga", 0.3333, 0.6667, 0.2098], ["Ga", 0.3333, 0.1667, 0.2098], ["Ga", 0.5, 0.5, 0.2098], ["Ga", 0.6667, 0.8333, 0.2098], ["Ga", 0.5, 0.0, 0.2098], ["Ga", 0.6667, 0.3333, 0.2098], ["Ga", 0.8333, 0.6667, 0.2098], ["Ga", 0.8333, 0.1667, 0.2098], ["N", 0.1667, 0.6667, 0.2228], ["N", 0.3333, 1.0, 0.2228], ["N", 0.1667, 0.1667, 0.2228], ["N", 0.3333, 0.5, 0.2228], ["N", 0.5, 0.8333, 0.2228], ["N", 0.5, 0.3333, 0.2228], ["N", 0.6667, 0.6667, 0.2228], ["N", 0.8333, 1.0, 0.2228], ["N", 0.6667, 0.1667, 0.2228], ["N", 0.8333, 0.5, 0.2228], ["N", 0.0, 0.8333, 0.2228], ["N", 1.0, 0.3333, 0.2228], ["H", 0.3333, 1.0, 0.2434], ["H", 0.1667, 0.1667, 0.2434], ["H", 0.3333, 0.5, 0.2434], ["H", 0.5, 0.8333, 0.2434], ["H", 0.6667, 0.6667, 0.2434], ["H", 0.6667, 0.1667, 0.2434], ["H", 0.8333, 0.5, 0.2434], ["H", 0.0, 0.8333, 0.2434], ["H", 1.0, 0.3333, 0.2434], ["O", 0.7685, 0.9841, 0.7957], ["La", 0.691, 0.0911, 0.6975], ["La", 0.9584, 0.6968, 0.8888], ["O", 0.6466, 0.8499, 0.9609], ["La", 0.7839, 0.7655, 0.6957], ["La", 0.9573, 0.4865, 0.6856], ["O", 0.8556, 0.1925, 0.9612], ["La", 0.7749, 0.7687, 0.8125], ["O", 0.1782, 0.0058, 0.9778], ["O", 0.8236, 0.096, 0.852], ["O", 0.0887, 0.3927, 0.847], ["La", 0.4638, 0.0907, 0.7542], ["O", 0.7707, 0.5516, 0.7996], ["O", 0.8892, 0.3119, 0.7978], ["O", 0.4161, 0.9434, 0.9657], ["O", 0.0539, 0.0047, 0.6034], ["O", 0.2803, 0.5481, 0.7413], ["O", 0.4338, 0.4225, 0.8444], ["O", 0.1253, 0.2926, 0.6056], ["O", 0.2103, 0.0201, 0.6643], ["La", 0.3066, 0.9217, 0.6922], ["O", 0.6126, 0.2743, 0.9636], ["O", 0.8173, 0.4752, 0.8678], ["Sr", 0.2434, 0.7307, 0.7605], ["O", 0.2765, 0.1065, 0.8532], ["O", 0.5477, 0.5302, 0.7174], ["O", 0.5267, 0.3257, 0.6502], ["Sr", 0.3196, 0.6401, 0.8368], ["O", 0.1043, 0.2424, 0.772], ["La", 0.5173, 0.6491, 0.935], ["O", 0.5003, 0.1474, 0.7066], ["O", 0.214, 0.3001, 0.9662], ["La", 0.3322, 0.3924, 0.7571], ["O", 0.8538, 0.6255, 0.6678], ["O", 0.716, 0.6582, 0.9001], ["O", 0.303, 0.0775, 0.7903], ["O", 0.2566, 0.2169, 0.7256], ["O", 0.471, 0.9101, 0.7828], ["La", 0.9754, 0.1703, 0.8139], ["La", 0.4459, 0.319, 0.6933], ["La", 0.6496, 0.5488, 0.6312], ["O", 0.2316, 0.9261, 0.738], ["O", 0.2479, 0.3076, 0.6664], ["Sr", 0.8012, 0.4803, 0.9426], ["O", 0.1454, 0.6731, 0.807], ["O", 0.3152, 0.6342, 0.9571], ["O", 0.5355, 0.4975, 0.9629], ["O", 0.5206, 0.9783, 0.662], ["O", 0.5965, 0.7857, 0.8397], ["O", 0.7005, 0.8662, 0.6052], ["La", 0.9117, 0.0842, 0.6244], ["O", 0.0028, 0.9488, 0.8022], ["O", 0.8973, 0.9516, 0.6617], ["La", 0.0841, 0.3723, 0.9411], ["O", 0.8571, 0.6773, 0.6045], ["Sr", 0.7268, 0.8904, 0.8802], ["La", 0.6287, 0.0573, 0.9438], ["O", 0.5792, 0.9578, 0.9026], ["La", 0.6363, 0.8867, 0.7566], ["La", 0.1027, 0.0179, 0.7592], ["O", 0.0101, 0.5081, 0.964], ["La", 0.1776, 0.9023, 0.8241], ["La", 0.6328, 0.2023, 0.6326], ["La", 0.1775, 0.7423, 0.9454], ["La", 0.599, 0.9945, 0.8251], ["O", 0.5179, 0.3308, 0.7676], ["O", 0.7054, 0.1282, 0.7444], ["La", 0.414, 0.6625, 0.7017], ["O", 0.2064, 0.6415, 0.6759], ["O", 0.6641, 0.3734, 0.6016], ["La", 0.9362, 0.314, 0.7516], ["O", 0.3641, 0.8713, 0.8466], ["O", 0.0275, 0.2483, 0.9024], ["Sr", 0.2227, 0.2877, 0.873], ["O", 0.4274, 0.8517, 0.7239], ["O", 0.1941, 0.8559, 0.9063], ["O", 0.5242, 0.2419, 0.9083], ["O", 0.9515, 0.2518, 0.7073], ["La", 0.5011, 0.8245, 0.6298], ["O", 0.7992, 0.1777, 0.6024], ["La", 0.0699, 0.134, 0.693], ["La", 0.4053, 0.0244, 0.8815], ["Sr", 0.2568, 0.487, 0.6377], ["La", 0.4594, 0.2639, 0.8185], ["La", 0.5873, 0.4372, 0.8791], ["O", 0.5105, 0.6464, 0.6559], ["La", 0.9254, 0.5114, 0.8217], ["O", 0.446, 0.4611, 0.604], ["O", 0.6585, 0.8636, 0.7067], ["O", 0.5743, 0.1872, 0.8443], ["Sr", 0.2918, 0.202, 0.6282], ["O", 0.0105, 0.5376, 0.9114], ["O", 0.6803, 0.7069, 0.7689], ["La", 0.4003, 0.2702, 0.9439], ["O", 0.9119, 0.7007, 0.9633], ["O", 0.9604, 0.7512, 0.8448], ["O", 0.4738, 0.0074, 0.6037], ["O", 0.9538, 0.9318, 0.7217], ["La", 0.9014, 0.3095, 0.8763], ["O", 0.3065, 0.6674, 0.6041], ["O", 0.8165, 0.2746, 0.6618], ["La", 0.7146, 0.5262, 0.7548], ["O", 0.3975, 0.4207, 0.9109], ["O", 0.9014, 0.4934, 0.7307], ["Sr", 0.0171, 0.8278, 0.639]]}, "definitions": "The barrier for holes is the channel's valence edge less the insulator's, and that for electrons is the insulator's conduction edge less the channel's. By our own rule, the glass's valence edge passes over one filled level for every 20 anions, which in oxides usually puts it 0.2 to 0.7 eV under the highest, and with nitrogen can put it further. Its conduction edge passes over up to as many empty levels that are spread over fewer than ten atoms.", "run_times": ["r²SCAN and HSE06 on the channel's crystal (4 atoms): 11 s on 16 vCPUs (Intel Xeon).", "melt, quench and vibrations of the glass with PET-MAD, 6 runs (96 atoms): 636 to 1,810 s each on 4 vCPUs (AMD EPYC, Intel Xeon).", "r²SCAN relaxation of the glass in the DFT code, 6 runs (96 atoms): 175 to 1,143 s each on 16 vCPUs (Intel Xeon).", "levels of the glass in the DFT code, once with HSE06 and twice with dielectric-dependent PBE0, 6 runs (96 atoms): 514 to 843 s each on 16 vCPUs (Intel Xeon).", "melt and quench of the insulator on the channel with PET-MAD, 10 runs (273 atoms): 1,053 to 2,240 s each on 16 vCPUs (AMD EPYC).", "r²SCAN relaxation of the stack in the DFT code, 10 runs (363 atoms): 537 to 1,832 s each on 16 vCPUs (AMD EPYC, Intel Xeon)."]}